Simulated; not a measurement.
{"formula": "KLi3Cu4F12", "space_group": "C2/m", "property": "orbital make-up of the electronic states", "method": {"name": "r²SCAN+U (U = 3 eV on Cu), with Löwdin's projections of the states", "program": "our DFT code", "known_error": "In our tests on eleven compounds of Cr to Ni, VASP's U, which acts on other orbitals than our DFT code's, gave the d states 1 to 9 points more of the valence edge, in one made the lowest empty state another band's, and moved the d states' centre up by up to 0.4 eV and the anion's p down by up to 0.6 in the five where those were compared, while another choice of orbitals often changes a share by 10 to 60% of itself."}, "notes": ["Our DFT code projects the states on free atoms' orbitals, made orthogonal by Löwdin's method, and our own script averages over energy, so counts and shares are approximate.", "A shell's centre is the mean energy of the middle 80% of its filled states, over all its element's atoms, and its marks are the means around their 10% and 90% points. Its count includes its share of the bonds, so a formally empty shell has one too.", "What a shell has below the lowest energy that is counted, as in the 2s bands of N, O and F, is left out, so its count can be short.", "Energies are from the valence-band top, and states are counted down to −12 eV, or −17 for K 3p. A shell may have gaps between its marks, so its centre is a mean and needn't be a level. Weight in a distant band can pull a mark far out, and the centre too.", "The U lowers the filled states of the shell that it acts on and raises the empty ones, so these figures depend on its size.", "The shares of the highest filled and the lowest empty state are means over any states that are degenerate with them. Those within 0.3 eV can differ, since a flatter band nearby can outweigh that state.", "The rest of the states lies in shells that aren't named, such as most elements' outer s, or in no orbital, as between the atoms. Most metals' empty p shells aren't projected on, so their neighbours' counts and shares take in part of that weight.", "The remaining notes are on the crystal's structure and ground state.", "In our tests on five chlorides and bromides, the gap in r²SCAN with a U was up to 1.5 eV too narrow. We have tested no fluoride, whose gap may be several eV too narrow.", "r²SCAN+U can choose the wrong magnetic order, or give one to a crystal that really has none.", "With a U, an order of the d orbitals can distort a crystal far more than it really does."], "caution": "The crystal's structure or ground state is in some doubt; see the notes after the results.", "structure": {"cell": {"a": 10.715, "b": 7.432, "c": 7.693, "beta": 134.09}, "sites": [["K", "2a", 0, 0, 0], ["Li", "2b", 0, 0.5, 0], ["Li", "2c", 0, 0, 0.5], ["Li", "2d", 0, 0.5, 0.5], ["Cu", "4e", 0.25, 0.25, 0], ["Cu", "4f", 0.25, 0.25, 0.5], ["F", "4i", 0.1719, 0, 0.8632], ["F", "4i", 0.1862, 0, 0.5006], ["F", "8j", 0.0226, 0.3132, 0.8454], ["F", "8j", 0.1836, 0.3188, 0.6626]], "relaxed_in": "r²SCAN+U (U = 3 eV on Cu)", "starting_structure": "a calculated one from the Alexandria database"}, "values": {"filled_shells": {"K 3p": {"electrons_per_atom": 6.0, "centre_eV": -10.4, "lower_mark_eV": -10.5, "upper_mark_eV": -10.4}, "Cu 3d": {"electrons_per_atom": 9.1, "centre_eV": -2.74, "lower_mark_eV": -5.1, "upper_mark_eV": -0.7}, "F 2p": {"electrons_per_atom": 5.8, "centre_eV": -2.84, "lower_mark_eV": -4.8, "upper_mark_eV": -1.1}}, "shares_within_0.3_eV_of_the_valence_band_top_percent": {"Cu 3d": 58, "F 2p": 40, "the rest": 3}, "shares_within_0.3_eV_of_the_conduction_band_bottom_percent": {"Cu 3d": 78, "F 2p": 18, "the rest": 4}, "shares_of_the_highest_filled_state_percent": {"Cu 3d": 57, "F 2p": 39, "the rest": 4}, "shares_of_the_lowest_empty_state_percent": {"Cu 3d": 80, "F 2p": 16, "the rest": 4}}, "ground_state": {"method": "r²SCAN+U", "program": "our DFT code", "energy_above_hull_meV_per_atom": 31, "magnetic_order": "antiferromagnetic"}, "notes_on_the_results": {"notes": ["The highest energy at which K 3p holds most of the states is −10.37 eV, and the next band begins 4.20 eV above that.", "The remaining notes are on the crystal's structure and ground state.", "The crystal's relaxation began in space group Im-3 with 20 atoms in the primitive cell, and didn't keep that symmetry.", "The electrons with a U may settle in several states, and this is the lowest that a search found in this cell."]}, "run_times": {"this_property": ["Our DFT code, r²SCAN+U single point with density of states (40 atoms, 4×4×4 k-mesh, 8×8×8 k-mesh for the density of states, spin-polarised): 3.6 min on 16 vCPUs (Intel Xeon)."]}}